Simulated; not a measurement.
{"formula": "Ba6Lu2W3O18", "space_group": "R-3m", "property": "dielectric response", "method": {"name": "r²SCAN perturbation theory, at 0 K", "program": "dft", "known_error": "In our tests against measurements, in r²SCAN, electronic permittivities under 5, in transition metals' compounds, were typically 10% off (4 crystals), and static ones from 20 to 40 were 16% off (20, mostly measured at room temperature)."}, "notes": ["The indices and the reflectance, at normal incidence, hold well below the gap and above the vibrations, and the polarisability is by Clausius and Mossotti's relation. A single permittivity is a mean over directions, and the single index and the reflectance follow from the mean electronic permittivity. The principal indices are listed lowest first, and the birefringence is their spread.", "Tensors have x along a and y in the plane of a and b, and a Born tensor is that of the atom at its site's listed position, with a row for each direction of the field. An element's sites are numbered in the structure's order.", "The listed frequencies are harmonic, at Γ and transverse, with each degenerate set given once. Stability away from Γ wasn't calculated.", "The values leave out spin–orbit coupling.", "The remaining notes are on the crystal's structure and ground state.", "In a wide-gap oxide of Ti, V, Nb, Ta, Mo or W, the gap in r²SCAN is typically 0 to 15% below the measured edge of absorption, by our tests.", "With spin–orbit coupling a gap in r²SCAN is usually too narrow, so it needn't be nearer the real one than the gap without."], "caution": "Some of these results are doubtful; see the notes after them.", "structure": {"cell": {"a": 5.856, "c": 42.671}, "sites": [["Ba", "6c", 0, 0, 0.0876], ["Ba", "6c", 0, 0, 0.1875], ["Ba", "6c", 0, 0, 0.3636], ["Lu", "6c", 0, 0, 0.2753], ["W", "3a", 0, 0, 0], ["W", "6c", 0, 0, 0.4486], ["O", "18h", 0.155, 0.845, 0.418], ["O", "18h", 0.1559, 0.8441, 0.9742], ["O", "18h", 0.1582, 0.8418, 0.5304]], "relaxed_in": "r²SCAN", "starting_structure": "a calculated one from the Materials Project"}, "values": {"static_permittivity": 29.9, "electronic_permittivity": 4.42, "ionic_permittivity": 25.5, "refractive_index": 2.1, "principal_refractive_indices": [2.067, 2.12, 2.12], "birefringence": 0.053, "reflectance_below_the_gap": 0.126, "electronic_polarisability_Å3_per_formula_unit": 53.7, "static_permittivity_tensor": [[33.4, 0, 0], [0, 33.4, 0], [0, 0, 22.9]], "electronic_permittivity_tensor": [[4.5, 0, 0], [0, 4.5, 0], [0, 0, 4.27]], "born_charges_e": [{"site": "Ba1", "mean": 2.75, "tensor": [[2.91, 0, 0], [0, 2.91, 0], [0, 0, 2.41]]}, {"site": "Ba2", "mean": 3.12, "tensor": [[3.01, 0, 0], [0, 3.01, 0], [0, 0, 3.35]]}, {"site": "Ba3", "mean": 2.7, "tensor": [[2.74, 0, 0], [0, 2.74, 0], [0, 0, 2.61]]}, {"site": "Lu", "mean": 4.67, "tensor": [[4.86, 0, 0], [0, 4.86, 0], [0, 0, 4.28]]}, {"site": "W1", "mean": 7.44, "tensor": [[7.65, 0, 0], [0, 7.65, 0], [0, 0, 7.01]]}, {"site": "W2", "mean": 6.65, "tensor": [[6.89, 0, 0], [0, 6.89, 0], [0, 0, 6.17]]}, {"site": "O1", "mean": -2.76, "tensor": [[-3.26, 0.79, 1.1], [0.79, -2.35, -0.63], [0.99, -0.57, -2.65]]}, {"site": "O2", "mean": -2.72, "tensor": [[-3.27, 0.81, 1.22], [0.81, -2.33, -0.71], [1.11, -0.64, -2.56]]}, {"site": "O3", "mean": -2.39, "tensor": [[-2.91, 0.77, 0.71], [0.77, -2.03, -0.41], [0.99, -0.57, -2.22]]}], "infrared_active_frequencies_cm-1": [60, 91, 96, 105, 115, 117, 128, 136, 148, 173, 191, 236, 261, 285, 302, 317, 408, 411, 431, 540, 572, 581, 682, 754, 849], "permittivity_that_each_adds": [3.59, 1.87, 0.26, 1.25, 0.06, 5.4, 0.26, 0.16, 0.39, 4.06, 0.45, 0.05, 4.16, 0.32, 1.67, 0.02, 0.01, 0.01, 0.0, 0.47, 0.26, 0.49, 0.28, 0.0, 0.01], "other_optical_frequencies_cm-1": [58, 65, 86, 95, 96, 99, 103, 107, 107, 115, 123, 135, 152, 186, 194, 216, 220, 237, 264, 278, 397, 416, 417, 426, 440, 540, 591, 671, 721, 835, 849], "highest_polar_longitudinal_frequency_cm-1": 852}, "ground_state": {"method": "r²SCAN", "program": "dft", "energy_above_hull_meV_per_atom": 0, "magnetic_order": "none"}, "notes_on_the_results": {"notes": ["The k-mesh may be coarse for the vibrations. It wasn't refined further, since a small error in their forces would change the static permittivity by under 4%.", "Of the 25.5 that the ions add to the mean permittivity, 5.40 comes from the vibration at 117 cm⁻¹ (kinetic energy 63% Ba, 17% O and 15% W), 4.16 from that at 261 cm⁻¹ (66% O and 32% W) and 4.06 from that at 173 cm⁻¹ (59% Lu and 34% O). The lowest vibration that adds 0.1 or more is at 60 cm⁻¹ (77% Ba and 12% W), and adds 3.59. The polar vibrations' mean frequency, weighted by what each adds and taken over inverse squares, is 112 cm⁻¹.", "The lowest optical vibration's kinetic energy is 44% Ba, 24% W, 20% Lu and 12% O, and the highest one's 99% O.", "The structure's symmetry forbids piezoelectricity."]}, "run_times": {"this_property": ["r²SCAN DFPT Γ-point phonons, permittivity and Born charges with their ground state (29 atoms, 25 k-points, further k-points of its own for the field's response): 89 s on 16 vCPUs (AMD EPYC)."]}}